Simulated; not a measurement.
{"formula": "MgAlF5·2H2O", "space_group": "Imma", "property": "elastic stiffness", "method": {"name": "r²SCAN, from the stresses under strains of about 1% with the atoms relaxed, at 0 K", "program": "dft", "known_error": "In our tests of r²SCAN on semiconductors and insulators without moments, the bulk modulus was typically 6% from the measured one (167 crystals), and the shear modulus 4%, mostly too high (57)."}, "notes": ["The constants are the independent ones, in Voigt's notation, with x along a and y in the plane of a and b.", "The first three moduli are a polycrystal's, as Hill's means of Reuss's and Voigt's bounds, and they give the sound speeds and the Debye temperature. The hydrostatic bulk modulus is a single crystal's, in the limit of zero pressure. The minimum conductivity is Cahill's estimate of what vibrations alone would carry in the same solid fully disordered, at high temperature, and isn't the crystal's.", "An elastically stable crystal can still have unstable vibrations.", "The remaining notes are on the crystal's structure and ground state.", "The gap in r²SCAN is typically 20 to 30% too narrow, by our tests."], "values": {"bulk_modulus_GPa": 71.5, "shear_modulus_GPa": 43.8, "young_modulus_GPa": 109, "poisson_ratio": 0.25, "elastically_stable": true, "elastic_constants_GPa": {"C11": 167, "C12": 51.4, "C13": 43.5, "C22": 120, "C23": 47.0, "C33": 91.2, "C44": 48.2, "C55": 45.6, "C66": 52.4}, "density_g_per_cm3": 2.54, "hydrostatic_bulk_modulus_GPa": 69.3, "bulk_modulus_bounds_GPa": [69.3, 73.7], "shear_modulus_bounds_GPa": [42.5, 45.1], "universal_anisotropy_index": 0.36, "bulk_over_shear_modulus": 1.63, "young_moduli_along_x_y_z_GPa": [138, 90.5, 69.1], "linear_compressibilities_along_x_y_z_per_TPa": [2.73, 4.22, 7.49], "longitudinal_sound_speed_km_per_s": 7.15, "transverse_sound_speed_km_per_s": 4.15, "mean_sound_speed_km_per_s": 4.61, "debye_temperature_K": 655, "minimum_lattice_thermal_conductivity_W_per_m_K": 2.0}, "structure": {"cell": {"a": 7.101, "b": 10.251, "c": 6.545}, "sites": [["Mg", "4a", 0, 0, 0], ["Al", "4c", 0.25, 0.25, 0.25], ["O", "8h", 0, 0.0722, 0.7062], ["H", "16j", 0.1081, 0.0927, 0.6216], ["F", "4e", 0, 0.25, 0.324], ["F", "16j", 0.2044, 0.1259, 0.0625]], "relaxed_in": "r²SCAN", "starting_structure": "a measured one from the Crystallography Open Database"}, "ground_state": {"method": "r²SCAN", "program": "dft", "energy_above_hull_meV_per_atom": 0, "magnetic_order": "none"}, "run_times": {"this_property": ["r²SCAN relaxation in a fixed cell for the elastic constants, 7 runs (26 atoms, 72 k-points): from 9 s (3 steps) to 13 s (5 steps) on 16 vCPUs (AMD EPYC), summing to 86 s."]}}